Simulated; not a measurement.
{"formula": "ZnV2O6", "space_group": "C2/m", "property": "point defect", "of": {"defect": "N on O's site", "site": ["O", "4i", 0.3458, 0, 0.8888]}, "method": {"name": "HSE06 supercell at one k-point, with the atoms held where r²SCAN left them after a search in PBEsol, and corrected for its size", "program": "VASP 6.6.1, with our DFT code for the band gap and the permittivities, and pydefect 0.10.1 for the correction", "known_error": "Only two deep acceptors' levels were checked, which were 0.06 and 0.13 eV deeper than measured."}, "notes": ["VASP then ran HSE06 on six of the defect's structures and on the perfect cell, with the atoms held. Those are the states that were stable in r²SCAN or might become so, and the hybrid hasn't tested any other charge. The valence-band top is the perfect cell's highest level, moved by r²SCAN's step from its k-point to the true top, and the gap of 3.8 eV is HSE06's by our DFT code.", "Only the nearest neighbours are listed, so longer bonds may be left out.", "In such a compound of V, HSE06's gap may be too wide as well as too narrow, and the levels' depths err with it.", "The remaining notes are on the crystal's structure and ground state.", "A measured crystal that otherwise matches it is reported with a distortion to a lower symmetry, which the calculated one lacks.", "In our tests on thirteen oxides of pentavalent V, the gap in r²SCAN was from 13% narrower than the measured one to 30% wider, and more often wider."], "caution": "Some of these results are doubtful; see the notes after them.", "values": {"host_band_gap_eV": 3.82, "stable_charges": null, "transition_levels": [{"charges": "+3/+2", "above_valence_band_eV": 1.62, "below_conduction_band_eV": 2.2}, {"charges": "+2/-1", "above_valence_band_eV": null, "below_conduction_band_eV": null}]}, "structure": {"cell": {"a": 9.265, "b": 3.477, "c": 6.633, "beta": 110.34}, "sites": [["Zn", "2a", 0, 0, 0], ["V", "4i", 0.1958, 0, 0.6607], ["O", "4i", 0.0379, 0, 0.7276], ["O", "4i", 0.3059, 0, 0.4325], ["O", "4i", 0.3458, 0, 0.8888]], "relaxed_in": "r²SCAN", "starting_structure": "a measured one from the Crystallography Open Database"}, "ground_state": {"method": "r²SCAN", "program": "our DFT code", "energy_above_hull_meV_per_atom": 4, "magnetic_order": "none"}, "notes_on_the_results": {"notes": ["Charges from +3 to −1 were calculated, in a supercell of 72 atoms whose images lie 9.6 Å apart. There, at one mean-value k-point, away from Γ, VASP relaxed 17 defect structures with PBEsol, and then, with r²SCAN, the best at each charge that the defect held. A relaxation stops, often at its first step in the second functional, once it is predicted to gain under 4 meV more in the first or 8 meV in the second, and that gain is counted. One that runs out of steps may have up to 50 meV left. The size correction (after Kumagai and Oba) uses a static permittivity of 10 to 27 by axis. Of three sites it is on the one that is lowest at a charge of −1, by 0.03 and 0.15 eV in PBEsol. Its other charges were started only there, and on another site its levels may differ.", "The study in r²SCAN has these doubts. The closed shell at a charge of +1 came out unstable beside a stable open one, from whose structure it wasn't started. So a lower form or spin of it may have been missed, and its energy and levels aren't settled. That charge may be the lowest in mid-gap, so the energy there isn't settled. The hybrid ran only on its structures, so a level beside a charge of +1 isn't settled here either.", "As the Fermi level rises through the gap, the defect's charge seems to go from +3 to +2, then −1. (+3/+2) lies 1.62 eV above the valence-band top and 2.20 eV below the conduction-band bottom. (+2/−1) isn't settled, and came out 1.91 eV above the valence-band top and 1.90 eV below the conduction-band bottom. It takes more than one electron at once (negative U), and there the charge +1 lies 0.40 eV higher and 0 lies 0.21 eV higher.", "Counting from the valence-band top, the study from r²SCAN's energies, in the same gap, has (+3/+2) at 1.57 eV; (+2/−1) at 1.78 eV. Not all of that study's levels are settled.", "At a charge of −1, it has 1 V at 1.66 Å, where O had 1 V at 1.66 Å. At a charge of +2, with one unpaired electron and 80% of the atoms' spin on one N and one O, it has 1 O at 1.29 Å and 1 V at 1.83 Å, where O had 1 V at 1.66 Å, and lies 1.3 Å off the site. At a charge of +3, it has 1 O at 1.22 Å, where O had 1 V at 1.66 Å (of which 1 V is now 1.93 Å away), and lies 1.4 Å off the site, and one V atom has moved 0.9 Å away from the defect's site.", "At a charge of 0, HSE06 leaves a force of 1.5 eV/Å, net of any in the perfect cell, on an atom of a localised state that misses being stable by 0.21 eV, so that state might gain up to some tenths of an eV by relaxing.", "The remaining notes are on the crystal's structure and ground state.", "The crystal's relaxation began in space group C2 with 9 atoms in the primitive cell, and ended within 0.03 Å of the higher symmetry of space group C2/m."]}, "run_times": {"this_property": ["Our DFT code, r²SCAN single point (9 atoms, 108 k-points): 6 s on 4 vCPUs (AMD EPYC).", "Our DFT code, HSE06 single point with band energies (9 atoms, 108 k-points, bands at 5 k-points): 45 s on 16 vCPUs (AMD EPYC).", "Our DFT code, r²SCAN single point with band energies (9 atoms, 240 k-points, bands at 4 k-points): 20 s on 4 vCPUs (Intel Xeon).", "Our DFT code, r²SCAN DFPT Γ-point phonons, permittivity and Born charges with their ground state (9 atoms, 144 k-points, further k-points of its own for the field's response): 17 s on 16 vCPUs (AMD EPYC).", "pydefect, finite-size charge corrections, 27 runs: 2 to 4 s each on 4 vCPUs, summing to 65 s.", "Its runs, timed or not, include those on the perfect crystal, and the semilocal search for the defect's structures."]}}